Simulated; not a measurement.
{"formula": "Nb3Mn8Ir", "space_group": "P3m1", "property": "plasma frequency and Fermi velocity", "method": {"name": "r²SCAN", "program": "The DFT code and BoltzTraP2 26.3.1", "known_error": "In our tests on 28 metals, its plasma frequencies missed the measured ones by 13% in the median and were mostly too high, most of all in the magnets Fe and FeSn, at 1.7 and 2.6 times the measured."}, "notes": ["BoltzTraP2 interpolated the bands from 462 irreducible k-points. The sums over the Fermi surface are at 300 K, without spin–orbit coupling, averaged over magnetic domains. The plasma frequency is Drude's, unscreened. All electrons are taken to have one mean free path λ, which isn't calculated. Correlations that make electrons heavier are left out.", "These are the figures of the magnetic order that is given, and can change much with that order.", "The remaining notes are on the crystal's structure and ground state.", "A non-collinear magnetic order, of which none was calculated, may be lower.", "r²SCAN can give a metal moments that are too large, or that the real one lacks, and can choose the wrong order.", "r²SCAN's large moments on Mn made several metals' volumes over 5% too large in our tests."], "caution": "The crystal's structure or ground state is in some doubt; see the notes after the results.", "values": {"plasma_frequency_eV": 0.85, "rms_fermi_velocity_1e5_m_per_s": 0.75, "resistivity_times_mean_free_path_1e-16_ohm_m2": 56.5, "lowest_plasma_frequency_eV": 0.8, "highest_plasma_frequency_eV": 0.94, "resistivity_times_mean_free_path_along_best_axis_1e-16_ohm_m2": 48.7, "resistivity_times_mean_free_path_along_worst_axis_1e-16_ohm_m2": 61.5}, "structure": {"cell": {"a": 4.988, "c": 7.952}, "sites": [["Nb", "1a", 0, 0, 0], ["Nb", "1a", 0, 0, 0.3598], ["Nb", "1b", "1/3", "2/3", 0.5118], ["Mn", "1c", "2/3", "1/3", 0.434], ["Mn", "1c", "2/3", "1/3", 0.9346], ["Mn", "3d", 0.4941, 0.5059, 0.183], ["Mn", "3d", 0.839, 0.161, 0.6871], ["Ir", "1b", "1/3", "2/3", 0.8697]], "relaxed_in": "r²SCAN", "starting_structure": "a calculated one from the Alexandria database"}, "ground_state": {"method": "r²SCAN", "program": "dft", "energy_above_hull_meV_per_atom": 68, "magnetic_order": "antiferromagnetic"}, "notes_on_the_results": {"notes": ["The plasma frequency is 0.80 eV in the ab plane and 0.94 along c, with a root mean square of 0.85. On their own k-mesh, these sums have 0.70 states per eV and atom at the Fermi level.", "The resistivity times λ is 61.5 × 10⁻¹⁶ Ω m² in the ab plane and 48.7 along c, with a harmonic mean of 56.5.", "The remaining notes are on the crystal's structure and ground state.", "In its magnetic order, a distortion strains the crystal by up to 1.2% and shifts atoms by up to 0.08 Å, which is averaged out in the structure that is given."]}, "run_times": {"this_property": ["r²SCAN single point with band energies, 8 runs (24 atoms, 400 k-points, spin-polarised): from 2.5 min to 4.7 min (both of those: bands at 160 k-points) on 16 vCPUs (AMD EPYC), summing to 30 min.", "BoltzTraP2, band interpolation and Boltzmann transport, 3 runs (24 atoms): from 6 s (26 bands, 70 irreducible k-points) to 8 s (26 bands, 462 irreducible k-points) on 4 vCPUs (AMD EPYC), summing to 20 s.", "Together these used 7.9 vCPU-hours."]}}